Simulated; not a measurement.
{"formula": "Mo3Cr3Si2", "space_group": "R32", "property": "optical response and colour of a metal", "method": {"name": "r²SCAN", "program": "dft", "known_error": "In our tests on 21 metals, its reflectance near 633 nm missed the measured one by 4 percentage points in the median, but by 19 to 28 in copper, TiN and AuAl₂, and in an earlier test by 38 in VN."}, "notes": ["The spectrum is that of independent particles, without local fields or spin–orbit coupling. The free electrons' damping isn't calculated, but taken as 0.1 eV. The transitions between bands are smeared by 0.1 eV, and their lifetimes, which would smooth peaks and dips, are left out.", "A reflectance is a flat surface's at normal incidence, and the colour is that of its mirror reflection in daylight. They and ε are means over polarisations. The film is free-standing and has that mean ε, and the sunlight is AM1.5G. The sphere is far smaller than the wavelength, and a value for a range is a mean over photon energy.", "These are the figures of the magnetic order that is given, and can change much with that order. The plasma energy and colour can be far off if the moments are false. Its magnetic order, with its orbitals, has less symmetry than the structure, and so adds to any difference between polarisations. Domains, or warmth, would average that part out.", "The lowest plasmon is taken as the first energy at which ε₁ rises through zero with an ε₂ under 2, or under 5 if that zero is sharp. The strongest peak of energy loss can lie far higher. Over 8 eV ε₁ often grazes zero, so the plasmon can be many eV wide, and another zero could have counted. Its energy hasn't been tested against measurement.", "The remaining notes are on the crystal's structure and ground state.", "r²SCAN puts the magnetic metals Cr, Fe and Co too low in energy beside many of their compounds, so one that has been made can seem unstable, most of all where that element is among its competing phases.", "r²SCAN can give a metal moments that are too large, or that the real one lacks, and can choose the wrong order."], "structure": {"cell": {"a": 6.666, "c": 8.147}, "sites": [["Mo", "9d", 0.2495, 0, 0], ["Cr", "9e", 0.7489, 0, 0.5], ["Si", "6c", 0, 0, 0.2583]], "relaxed_in": "r²SCAN", "starting_structure": "a calculated one from the Materials Project"}, "values": {"unscreened_plasma_energy_of_free_electrons_eV": 4.63, "least_unscreened_plasma_energy_over_polarisations_eV": 4.55, "polarisation_of_plasmon_and_onset": "none, as they are those of the mean ε", "lowest_plasmon_eV": 22.2, "interband_onset_eV": null, "reflectance_percent": {"450 nm": 60, "550 nm": 61, "633 nm": 62, "650 nm": 62}, "permittivity_at_633_nm": {"ε1": 4.3, "ε2": 39}, "interband_ε2": {"0.5 eV": 65, "0.75 eV": 53, "1 eV": 38, "1.25 eV": 32, "1.5 eV": 36, "2 eV": 38, "3 eV": 25, "5 eV": 11}, "colour_CIELAB": {"L*": 83, "a*": 0, "b*": 2, "C*": 2}, "sunlight_absorbed_by_an_opaque_piece_percent": 38, "daylight_through_a_10_nm_film_percent": 12, "width_of_hyperbolic_range_eV": 0.0, "absorption_of_a_small_sphere_in_water_um2_per_um3": {"400 to 700 nm": 8.7, "700 to 1350 nm": 3.4}, "mean_interband_ε2_from_800_to_2500_nm": 43}, "ground_state": {"method": "r²SCAN", "program": "dft", "energy_above_hull_meV_per_atom": 74, "magnetic_order": "ferrimagnetic"}, "notes_on_the_results": {"notes": ["The mean ε₁ first rises through zero at 1.04 eV, but with an ε₂ of 38 that is too damped to count as a plasmon. The lowest zero that is sharp, or has little loss, is the plasmon at 22.20 eV.", "Up to 8 eV, the mean ε₂ of the transitions between bands has a local peak of 41 at 1.7 eV. It is already over 1 at 0.3 eV, the lowest energy that is looked at, so no onset is given. A clear window, in which it stays under 1 just above the plasmon, is looked for only where the plasmon lies under 5 eV.", "The absorption of a small sphere of it in water has no strong, clear peak between 0.5 and 5 eV, but rises to 49 μm² per μm³ by 5 eV. The sphere's plasmon needs ε₁ near −3.5 and a small ε₂.", "From 2.11 eV to 2.47 eV, ε₁ is negative for one polarisation and positive for another, and that is the widest of several such stretches. But to count as hyperbolic it has to be larger in size than ε₂ in both, and no such range is 0.05 eV wide. Within that stretch it comes nearest at 2.40 eV, where ε is −0.11 + 30i across c and −0.27 + 33i along c."]}, "run_times": {"this_property": ["r²SCAN single point with independent-particle optics (8 atoms, 864 k-points, 114 bands, k·p interpolation between the k-points, spin-polarised): 2.3 min on 16 vCPUs (AMD EPYC)."]}}